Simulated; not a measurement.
{"formula": "FeNiGaAl", "space_group": "Pmmm", "property": "Bader charges", "method": {"name": "r²SCAN, with Bader's analysis of the density", "program": "our DFT code", "known_error": "In our tests on over 100 crystals, our DFT code's and VASP's mean charges of an element differed by 0.01 e in the median, and by about 0.3 e at most, in perchlorates, where our DFT code's match a calculation with all the electrons."}, "notes": ["A Bader charge is not an oxidation state: in a salt it's usually smaller, and in an alloy it also counts how the atoms share the space.", "Our own script averages the atoms' charges, and gives any maximum of the density on a bond between two like atoms of a non-metal or metalloid to those atoms.", "Electrons between the atoms, as in an electride, count as an atom's unless the density has a maximum there.", "The remaining notes are on the crystal's structure and ground state.", "r²SCAN puts the magnetic metals Cr, Fe and Co too low in energy beside many of their compounds, so one that has been made can seem unstable, most of all where that element is among its competing phases.", "r²SCAN can give a metal moments that are too large, or that the real one lacks, and can choose the wrong order."], "structure": {"cell": {"a": 2.914, "b": 4.061, "c": 4.078}, "sites": [["Fe", "1a", 0, 0, 0], ["Ni", "1g", 0, 0.5, 0.5], ["Ga", "1f", 0.5, 0.5, 0], ["Al", "1d", 0.5, 0, 0.5]], "relaxed_in": "r²SCAN", "starting_structure": "a calculated one from the Alexandria database"}, "values": {"mean_charges_e": {"Fe": -0.81, "Ni": -1.0, "Ga": 0.07, "Al": 1.75}, "mean_basin_volumes_Å3": {"Fe": 14.7, "Ni": 14.7, "Ga": 12.6, "Al": 6.3}}, "ground_state": {"method": "r²SCAN", "program": "our DFT code", "energy_above_hull_meV_per_atom": 61, "magnetic_order": "antiferromagnetic"}, "run_times": {"this_property": ["Our DFT code, r²SCAN single point with Bader charges (8 atoms, 864 k-points, spin-polarised): 23 s on 16 vCPUs (AMD EPYC)."]}}